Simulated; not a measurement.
{"formula": "YPt7Ge2", "space_group": "I4/mmm", "property": "Bader charges", "method": {"name": "r²SCAN, with Bader's analysis of the density", "program": "our DFT code", "known_error": "In our tests on over 100 crystals, our DFT code's and VASP's mean charges of an element differed by 0.01 e in the median, and by about 0.3 e at most, in perchlorates, where our DFT code's match a calculation with all the electrons."}, "notes": ["Sites are numbered by element in the order of the structure's list, and are given only where an element's atoms differ by 0.05 e or more.", "A Bader charge is not an oxidation state: in a salt it's usually smaller, and in an alloy it also counts how the atoms share the space.", "Our own script averages the atoms' charges, and gives any maximum of the density on a bond between two like atoms of a non-metal or metalloid to those atoms.", "Electrons between the atoms, as in an electride, count as an atom's unless the density has a maximum there.", "The values leave out spin–orbit coupling."], "values": {"mean_charges_e": {"Y": 1.82, "Pt": -0.5, "Ge": 0.85}, "charges_of_unlike_sites_e": {"Pt1": -0.63, "Pt2": -0.39, "Pt3": -0.52}, "mean_basin_volumes_Å3": {"Y": 12.2, "Pt": 19.2, "Ge": 10.9}}, "structure": {"cell": {"a": 4.06, "c": 20.427}, "sites": [["Y", "2a", 0, 0, 0], ["Pt", "2b", 0, 0, 0.5], ["Pt", "4d", 0, 0.5, 0.25], ["Pt", "8g", 0, 0.5, 0.1035], ["Ge", "4e", 0, 0, 0.3249]], "relaxed_in": "r²SCAN", "starting_structure": "a calculated one from the Alexandria database"}, "ground_state": {"method": "r²SCAN", "program": "our DFT code", "energy_above_hull_meV_per_atom": 10, "magnetic_order": "none"}, "run_times": {"this_property": ["Our DFT code, r²SCAN single point with Bader charges (10 atoms, 576 k-points): 29 s on 4 vCPUs (AMD EPYC)."]}}